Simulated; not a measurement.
{"formula": "BaLaZnRuO6", "space_group": "P1", "property": "magnetic ordering temperature, exchange couplings and magnons", "method": {"name": "r²SCAN fit to collinear orders' energies, with a classical Monte Carlo", "program": "The DFT code and UppASD 6.0.2", "known_error": "On insulators in our tests, it came within a quarter of the measured ordering temperature for 8 of 17, and was mostly too high."}, "notes": ["These values belong to the calculated collinear order, which may well not be the real one, and another order would have others.", "The couplings are from the energies of collinear orders, with the relaxed crystal held. 26 runs were made, in cells of up to 40 atoms. The k-meshes have 16 to 36 points.", "The Curie–Weiss temperature is much rougher than an ordering temperature, and can have the wrong sign where couplings compete.", "A coupling's neighbours are the number of such pairs that an atom of its first site has, on average.", "With the same couplings, quantum spins S would have mean-field and Curie–Weiss temperatures (S + 1)/S times as large as these classical ones.", "The remaining notes are on the crystal's structure and ground state.", "r²SCAN can choose the wrong magnetic order, or give one to a crystal that really has none."], "caution": "Some of these results are doubtful; see the notes after them.", "values": {"neel_temperature_K": null, "mean_field_temperature_K": null, "curie_weiss_temperature_K": -125, "model_keeps_the_order": null, "magnon_bandwidth_meV": null, "mean_spins_with_what_they_induce_μB": {"Ru": 3.0}, "chief_couplings": [{"pair": "Ru–Ru", "distance_Å": 5.62, "neighbours": 2, "spins": "opposed", "J_meV": -2.6}, {"pair": "Ru–Ru", "distance_Å": 5.62, "neighbours": 2, "spins": "opposed", "J_meV": -2.47}, {"pair": "Ru–Ru", "distance_Å": 5.65, "neighbours": 2, "spins": "parallel", "J_meV": -2.69}, {"pair": "Ru–Ru", "distance_Å": 5.68, "neighbours": 2, "spins": "opposed", "J_meV": -4.14}, {"pair": "Ru–Ru", "distance_Å": 5.68, "neighbours": 2, "spins": "parallel", "J_meV": -2.34}, {"pair": "Ru–Ru", "distance_Å": 5.68, "neighbours": 2, "spins": "opposed", "J_meV": -1.75}, {"pair": "Ru–Ru", "distance_Å": 8.09, "neighbours": 2, "spins": "parallel", "J_meV": -0.15}]}, "structure": {"cell": {"a": 5.619, "b": 5.652, "c": 5.682, "alpha": 91.15, "beta": 119.58, "gamma": 119.59}, "sites": [["Ba", "1a", 0, 0, 0], ["La", "1a", 0.9838, 0.493, 0.4916], ["Zn", "1a", 0.4989, 0.2512, 0.7504], ["Ru", "1a", 0.5035, 0.7524, 0.252], ["O", "1a", 0.0211, 0.536, 0.0694], ["O", "1a", 0.4109, 0.4955, 0.9315], ["O", "1a", 0.5189, 0.4965, 0.4791], ["O", "1a", 0.5822, 1.0333, 0.5331], ["O", "1a", 0.5234, 0.0243, 0.0406], ["O", "1a", 0.9887, 0.9355, 0.4646]], "relaxed_in": "r²SCAN", "starting_structure": "a calculated one from the Materials Project"}, "ground_state": {"method": "r²SCAN", "program": "dft", "energy_above_hull_meV_per_atom": 20, "magnetic_order": "antiferromagnetic"}, "notes_on_the_results": {"notes": ["They are fitted to E = −Σ J e·e over pairs of unit vectors, so a positive J favours parallel spins. There are 9 couplings, out to 8.1 Å, which take in those of longer bonds. Of the couplings, 2 are too small to tell from none, and taken as none. The fit misses the energies by 0.16 meV per spin, where those energies span 22 meV per spin.", "All of one atom's couplings add up to: Ru +11.6 meV. In such a sum each counts as positive where it favours this order. In the model, parallel spins lie 22 meV per spin above this order, with the structure held.", "Cooled in UppASD, the model ends in a spiral or canted state, 0.09 meV per spin below this order. That gain is 1.5% of the cooled state's energy. In that state the Ru–Ru pairs at 5.65 Å that are parallel in this order have a mean cosine of +0.42, and the Ru–Ru pairs at 5.68 Å that are opposed in this order have a mean cosine of −0.55. The gain is under twice what the fit misses its own energies by, so it doesn't show which state is really lower.", "In a classical Monte Carlo (UppASD) the cooled state orders at 15 K, against 45 K in mean field. Since that state isn't the collinear order that was calculated, neither of its temperatures is given as a value.", "The remaining notes are on the crystal's structure and ground state.", "Without a U, the gap in r²SCAN of a compound with moments on an open d shell can be several times too narrow.", "The ground state leaves out spin–orbit coupling, which is strong on Ru, and can change or remove the moments, and with them the order and any gap."]}, "run_times": {"this_property": ["r²SCAN single point, 26 runs (spin-polarised): from 9 s (20 atoms, 36 k-points) to 21 s (40 atoms, 3×3×3 k-mesh) on 16 vCPUs (AMD EPYC), summing to 6.2 min.", "UppASD, classical Heisenberg Monte Carlo temperature scan with the model's ground state (2 spins and 14 couplings per cell, supercells of some thousands of spins): 96 s on 16 vCPUs (AMD EPYC).", "Together these used 2.1 vCPU-hours."]}}